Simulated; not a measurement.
{"material": "amorphous Ta₀.₇Sc₀.₃O₂.₂ on 4H-SiC", "family": "amorphous insulators on GaN and silicon carbide", "design": {"channel": "4H-SiC", "host": "Ta", "guest": "Sc", "share": 0.3, "nitrogen": 0}, "what": "one cell of amorphous Ta₀.₇Sc₀.₃O₂.₂", "formula": "Sc9Ta21O66", "method": "Quenched from the melt with the learned potential PET-MAD, which also gave the vibrations, and relaxed with its cell in r²SCAN (our DFT code). The gap with vibrations is from one snapshot, so its difference from the gap at rest is noisy. A gap is at Γ. It passes over one filled level for every 20 anions, and up to as many empty ones that are spread over fewer than ten atoms. The optical permittivity is from r²SCAN in VASP.", "check_against_measurements": {"summary": "Barriers for holes were compared with 18 photoemission values from three groups, mostly of simple oxides on GaN. A change of insulator within one group's values was 0.63 eV off, against 1.03 eV for predicting no change, but among the metal oxides alone it was hardly better than predicting no change. Barriers for electrons failed the same check (1.6 eV off, no better than no change), and oxynitrides, the interface's own dipole and the other properties are unchecked.", "properties": {"barrier for holes": {"bar": "missed, with an error in a change of 0.63 eV, where 0.5 was allowed and predicting no change gives 1.03", "least_change_taken_as_resolved": "0.65 eV"}}, "failed": {"barrier for electrons": "an error in a change of 1.63 eV, against a bar of 0.50 and 1.60 for predicting no change"}}, "known_limit": "Against 12 measured cases on GaN and SiC, ten of this method's conduction edges were within about 0.8 eV, as often high as low. MgO's was about 3 eV too low, and that of an oxide of Al and Ti 1.5 eV too high. So a change in the barrier for electrons between insulators was no better than predicting none.", "caveats": ["By our own rule, a cell is partly crystallised if its cations' strongest Bragg peak is over half a perfect crystal's. Glassy ones have 0.15 to 0.4 of it, and some lie between.", "The hybrid's gaps of these glasses can miss those of real films by about 2 eV either way. Silica's is 9.9 eV against a measured 8.9 (Afanas'ev and Stesmans, 2000), and MgO's barriers on GaN are 2.3 eV for holes and 0.1 for electrons, against a measured 1.2 and 2.8 (Supardan and colleagues, 2019)."], "quench_ps": 13.8, "partly_crystallised": false, "density_g_cm3": 5.735, "optical_permittivity_zz": 3.609, "gap_ev": {"r2scan": 4.054, "hse06": 5.114, "dielectric_dependent_pbe0": 6.134, "dielectric_dependent_pbe0_with_vibrations": 6.059}, "cations": {"Sc": {"anions_around": 5.556, "median_bond_angstrom": 2.094}, "Ta": {"anions_around": 5.333, "median_bond_angstrom": 1.942}}, "largest_force_left_ev_angstrom": 0.045, "structure_from_learned_potential": {"lattice_angstrom": [[11.555, 0.0, 0.0], [0.0, 11.555, 0.0], [0.0, 0.0, 11.555]], "sites_fractional": [["O", 0.2122, 0.3405, 0.8431], ["O", 0.0621, 0.295, 0.6777], ["Sc", 0.6768, 0.3688, 0.5581], ["Sc", 0.5432, 0.1689, 0.7491], ["O", 0.2152, 0.0124, 0.6565], ["O", 0.3642, 0.1821, 0.0634], ["O", 0.8704, 0.2252, 0.7589], ["O", 0.7344, 0.8691, 0.1239], ["Ta", 0.2362, 0.9038, 0.0421], ["Sc", 0.7243, 0.7891, 0.4447], ["O", 0.5934, 0.0863, 0.1397], ["Ta", 0.9684, 0.7502, 0.8276], ["O", 0.5693, 0.8317, 0.83], ["Sc", 0.6752, 0.0616, 0.5318], ["O", 0.6391, 0.3085, 0.7142], ["O", 0.7639, 0.93, 0.3537], ["Ta", 0.0816, 0.3114, 0.3263], ["O", 0.6703, 0.4535, 0.9099], ["O", 0.1534, 0.1526, 0.3337], ["O", 0.679, 0.0666, 0.7102], ["Ta", 0.0866, 0.786, 0.2806], ["O", 0.5198, 0.1373, 0.5561], ["O", 0.1163, 0.6495, 0.8317], ["Ta", 0.438, 0.9141, 0.856], ["Ta", 0.6188, 0.4886, 0.0621], ["O", 0.2181, 0.0284, 0.1432], ["Sc", 0.7043, 0.9036, 0.7466], ["O", 0.0552, 0.8542, 0.7325], ["O", 0.6313, 0.4954, 0.2493], ["O", 0.5959, 0.5238, 0.5436], ["O", 0.9747, 0.2501, 0.0302], ["O", 0.8371, 0.6069, 0.2315], ["Sc", 0.3704, 0.4132, 0.9035], ["Ta", 0.7202, 0.0045, 0.2171], ["Ta", 0.775, 0.3583, 0.8161], ["O", 0.9043, 0.6468, 0.7216], ["O", 0.0617, 0.1068, 0.8346], ["Ta", 0.5793, 0.2438, 0.2886], ["O", 0.992, 0.2779, 0.4582], ["O", 0.1211, 0.6543, 0.3553], ["Ta", 0.8945, 0.5622, 0.5767], ["Ta", 0.8051, 0.4532, 0.2768], ["Ta", 0.819, 0.7243, 0.1123], ["Ta", 0.5157, 0.1832, 0.0189], ["O", 0.1843, 0.2976, 0.1764], ["O", 0.8361, 0.1006, 0.1653], ["O", 0.3854, 0.5591, 0.3993], ["O", 0.8458, 0.8553, 0.8261], ["O", 0.9879, 0.0669, 0.5722], ["O", 0.595, 0.6998, 0.3771], ["O", 0.9124, 0.7017, 0.9858], ["O", 0.6793, 0.6411, 0.0665], ["O", 0.2338, 0.1978, 0.5446], ["O", 0.0956, 0.9059, 0.3825], ["Ta", 0.5419, 0.5495, 0.3959], ["Sc", 0.1423, 0.0392, 0.479], ["O", 0.5248, 0.059, 0.9085], ["O", 0.3572, 0.5493, 0.8078], ["Ta", 0.2715, 0.1711, 0.2102], ["O", 0.5689, 0.3483, 0.4086], ["O", 0.6343, 0.1018, 0.3493], ["O", 0.3732, 0.2266, 0.7068], ["O", 0.2759, 0.0077, 0.9003], ["O", 0.685, 0.8875, 0.5755], ["O", 0.4951, 0.2871, 0.8953], ["O", 0.7772, 0.2104, 0.5345], ["O", 0.4342, 0.9991, 0.7117], ["O", 0.7376, 0.2338, 0.9597], ["O", 0.5673, 0.3098, 0.1267], ["O", 0.3917, 0.8634, 0.0156], ["O", 0.4122, 0.2065, 0.2864], ["O", 0.7842, 0.4196, 0.0989], ["O", 0.7467, 0.2861, 0.2608], ["O", 0.4621, 0.4937, 0.0303], ["O", 0.3173, 0.8086, 0.7981], ["Ta", 0.1432, 0.979, 0.7993], ["Ta", 0.8311, 0.2564, 0.0892], ["O", 0.9135, 0.4118, 0.8737], ["O", 0.9424, 0.7963, 0.2062], ["O", 0.8069, 0.4629, 0.4402], ["Ta", 0.9306, 0.2098, 0.5997], ["O", 0.8102, 0.4364, 0.6634], ["Ta", 0.3632, 0.0884, 0.5843], ["Ta", 0.2566, 0.6638, 0.7552], ["O", 0.041, 0.5306, 0.5457], ["Sc", 0.0317, 0.2812, 0.8612], ["O", 0.1978, 0.7939, 0.1598], ["O", 0.2422, 0.6785, 0.5997], ["O", 0.2662, 0.4446, 0.607], ["O", 0.3194, 0.0095, 0.4543], ["Sc", 0.2188, 0.5598, 0.473], ["O", 0.9537, 0.3808, 0.2448], ["O", 0.8535, 0.6911, 0.491], ["O", 0.1802, 0.4141, 0.3799], ["Ta", 0.2303, 0.3102, 0.6734], ["O", 0.1076, 0.8722, 0.9454]]}, "structure_after_r2scan": {"lattice_angstrom": [[11.155, -0.153, 0.301], [-0.153, 11.893, -0.078], [0.301, -0.078, 11.491]], "sites_fractional": [["O", 0.2098, 0.3369, 0.8395], ["O", 0.0667, 0.2917, 0.6723], ["Sc", 0.6735, 0.375, 0.5539], ["Sc", 0.5506, 0.1604, 0.7341], ["O", 0.2044, 0.0109, 0.6514], ["O", 0.3899, 0.1371, 0.0814], ["O", 0.8595, 0.2389, 0.7553], ["O", 0.7301, 0.8704, 0.1489], ["Ta", 0.2122, 0.9021, 0.0415], ["Sc", 0.7808, 0.8062, 0.4245], ["O", 0.6491, 0.1188, 0.1195], ["Ta", 0.9585, 0.7557, 0.832], ["O", 0.5659, 0.8395, 0.8229], ["Sc", 0.6942, 0.0549, 0.5149], ["O", 0.6308, 0.3115, 0.7121], ["O", 0.796, 0.9715, 0.3674], ["Ta", 0.0954, 0.3135, 0.3237], ["O", 0.6605, 0.4607, 0.9178], ["O", 0.1439, 0.1507, 0.3366], ["O", 0.6915, 0.0628, 0.6942], ["Ta", 0.0698, 0.7711, 0.2994], ["O", 0.5282, 0.1209, 0.5502], ["O", 0.1056, 0.6552, 0.84], ["Ta", 0.432, 0.9196, 0.8544], ["Ta", 0.6078, 0.4807, 0.0759], ["O", 0.1915, 0.0213, 0.1442], ["Sc", 0.7097, 0.9042, 0.7333], ["O", 0.0468, 0.8529, 0.7269], ["O", 0.6322, 0.4893, 0.2618], ["O", 0.602, 0.5319, 0.5348], ["O", 0.9507, 0.2484, 0.018], ["O", 0.8517, 0.5881, 0.2137], ["Sc", 0.3551, 0.416, 0.9187], ["Ta", 0.7398, 0.0138, 0.2239], ["Ta", 0.7667, 0.3726, 0.813], ["O", 0.8964, 0.6537, 0.7212], ["O", 0.0414, 0.1064, 0.8281], ["Ta", 0.5722, 0.2391, 0.2933], ["O", 0.9957, 0.2908, 0.4581], ["O", 0.1331, 0.6496, 0.3619], ["Ta", 0.9006, 0.5686, 0.5746], ["Ta", 0.8203, 0.444, 0.2711], ["Ta", 0.8015, 0.7204, 0.1313], ["Ta", 0.5329, 0.1861, 0.0063], ["O", 0.2012, 0.2821, 0.1697], ["O", 0.8658, 0.1015, 0.1679], ["O", 0.4013, 0.5894, 0.3929], ["O", 0.8333, 0.8554, 0.8359], ["O", 0.9721, 0.0739, 0.5639], ["O", 0.6453, 0.7153, 0.3619], ["O", 0.8996, 0.7161, 0.0009], ["O", 0.6628, 0.6354, 0.089], ["O", 0.2388, 0.1926, 0.5403], ["O", 0.0912, 0.8931, 0.3932], ["Ta", 0.5629, 0.5789, 0.3916], ["Sc", 0.1361, 0.0355, 0.476], ["O", 0.5303, 0.0634, 0.897], ["O", 0.3497, 0.5486, 0.8238], ["Ta", 0.2717, 0.1533, 0.2104], ["O", 0.5653, 0.3292, 0.4204], ["O", 0.6242, 0.0922, 0.3367], ["O", 0.3769, 0.2159, 0.7015], ["O", 0.2602, 0.0049, 0.8965], ["O", 0.7096, 0.8837, 0.5622], ["O", 0.4725, 0.289, 0.9072], ["O", 0.7736, 0.2202, 0.5278], ["O", 0.4276, 0.995, 0.708], ["O", 0.7111, 0.2436, 0.9456], ["O", 0.5571, 0.3122, 0.1369], ["O", 0.3766, 0.8757, 0.0177], ["O", 0.4043, 0.1952, 0.2997], ["O", 0.7785, 0.4051, 0.099], ["O", 0.7525, 0.2809, 0.2629], ["O", 0.4473, 0.4881, 0.0513], ["O", 0.3172, 0.803, 0.8055], ["Ta", 0.1258, 0.982, 0.7984], ["Ta", 0.8022, 0.2412, 0.0858], ["O", 0.912, 0.4179, 0.8672], ["O", 0.9051, 0.7846, 0.2592], ["O", 0.8163, 0.469, 0.4358], ["Ta", 0.9261, 0.2166, 0.5951], ["O", 0.8018, 0.4492, 0.663], ["Ta", 0.3619, 0.082, 0.5787], ["Ta", 0.2566, 0.6607, 0.7655], ["O", 0.0504, 0.5259, 0.5554], ["Sc", 0.0211, 0.2824, 0.8539], ["O", 0.1594, 0.7924, 0.1559], ["O", 0.2526, 0.6652, 0.6085], ["O", 0.2868, 0.435, 0.5989], ["O", 0.3179, 0.0077, 0.4453], ["Sc", 0.2324, 0.5559, 0.4747], ["O", 0.9765, 0.3883, 0.2423], ["O", 0.8917, 0.6956, 0.4826], ["O", 0.2017, 0.4132, 0.3734], ["Ta", 0.2406, 0.3062, 0.6679], ["O", 0.081, 0.8754, 0.9408]]}, "run_times": ["r²SCAN and HSE06 on the channel's crystal in our DFT code (8 atoms): 8 s on 16 vCPUs (Intel Xeon).", "melt, quench and vibrations of the glass with PET-MAD, 6 runs (96 atoms): 1,505 to 1,688 s each on 4 vCPUs (AMD EPYC).", "r²SCAN relaxation of the glass in our DFT code, 6 runs (96 atoms): 323 to 549 s each on 16 vCPUs (Intel Xeon).", "levels of the glass in our DFT code, once with HSE06 and twice with dielectric-dependent PBE0, 6 runs (96 atoms): 288 to 812 s each on 16 vCPUs (Intel Xeon).", "melt and quench of the insulator on the channel with PET-MAD, 10 runs (276 atoms): 730 to 1,356 s each on 16 vCPUs (AMD EPYC, Intel Xeon).", "r²SCAN relaxation of the stack in our DFT code, 10 runs (372 atoms): 285 to 826 s each on 16 vCPUs (AMD EPYC, Intel Xeon)."]}